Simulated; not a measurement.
{"series": "CH3CCH2* + O* → CH3CCH* + OH*, on the clean faces of conductors", "what_changes": "the face", "about": "These values are gathered from the members' own records, and the series may have further members that aren't given here. A pair of members is compared in the methods that have both. The methods disagree on it if two put it in opposite orders, each by more than any stated margin, and it's otherwise too close to tell if one is within that margin. Signs are counted likewise. A percentage is null where the mean size is within the margin. Agreement between methods doesn't show that they're right.", "quantities": [{"quantity": "the reaction's energy, in eV", "methods_and_checks": ["Plane-wave PAW DFT. rev-vdW-DF2 made the structures and vibrations, from starts that learned potentials proposed, and r²SCAN+rVV10, optB88-vdW and RPBE are single points on those structures. optB88-vdW is close kin to rev-vdW-DF2, so their agreement shows little, and RPBE has no dispersion, so it binds large fragments too weakly. A star marks what is adsorbed. Each fragment is alone in its cell on a clean face, where a film that grows is crowded and rough. Energies are electronic, with no zero-point energy unless they say so. Against 9 binding energies of H, O and small molecules on Ru, Rh and Ir, derived from measurements, the mean absolute error was 0.33 eV (29% of the mean size) in rev-vdW-DF2, 0.49 (43%) in r²SCAN+rVV10, 0.33 (29%) in optB88-vdW and 0.29 (25%) in RPBE. In rev-vdW-DF2, all of them were too strong. RPBE's error is mostly that of NH₃ and two alkanes, which it binds too weakly or not at all. In rev-vdW-DF2, 7 differences between them of over 0.2 eV (0.61 on average) were 25% off, and 100% had the right sign. So rev-vdW-DF2 missed our pass mark (0.2 eV and 25%, with differences under 50% off and 85% right in sign). Trends between faces are barely tested. No measured case had a halogen, a precursor or a large ligand, or was on Mo or a compound."], "members": [{"member": "Mo(110)", "rev-vdW-DF2": -0.06, "r²SCAN+rVV10": -0.12, "optB88-vdW": -0.06, "RPBE": -0.1}, {"member": "W(110)", "rev-vdW-DF2": -0.08, "r²SCAN+rVV10": -0.16, "optB88-vdW": -0.07, "RPBE": -0.14}], "agreement": {"margin": 0.05, "all methods but RPBE": {"on_each_member's_sign": {"agree": 2, "disagree": 0}, "on_each_pair's_order": {"agree": 0, "disagree": 0, "too_close_to_tell": 1}}, "all methods": {"on_each_member's_sign": {"agree": 2, "disagree": 0}, "on_each_pair's_order": {"agree": 0, "disagree": 0, "too_close_to_tell": 1}}, "r²SCAN+rVV10 against rev-vdW-DF2": {"on_each_member's_sign": {"agree": 2, "disagree": 0}, "on_each_pair's_order": {"agree": 0, "disagree": 0, "too_close_to_tell": 1}, "mean_difference": -0.07, "mean_absolute_difference_as_percent_of_the_mean_size": 100.0, "mean_absolute_difference_in_changes_between_members_as_percent_of_their_mean_size": null}, "optB88-vdW against rev-vdW-DF2": {"on_each_member's_sign": {"agree": 2, "disagree": 0}, "on_each_pair's_order": {"agree": 0, "disagree": 0, "too_close_to_tell": 1}, "mean_difference": 0.005, "mean_absolute_difference_as_percent_of_the_mean_size": 7.1, "mean_absolute_difference_in_changes_between_members_as_percent_of_their_mean_size": null}, "RPBE against rev-vdW-DF2": {"on_each_member's_sign": {"agree": 2, "disagree": 0}, "on_each_pair's_order": {"agree": 0, "disagree": 0, "too_close_to_tell": 1}, "mean_difference": -0.05, "mean_absolute_difference_as_percent_of_the_mean_size": 71.4, "mean_absolute_difference_in_changes_between_members_as_percent_of_their_mean_size": null}}}, {"quantity": "the barrier, as the rise from the reactants to the highest of them, the top and the products, in eV", "methods_and_checks": ["Plane-wave PAW DFT. rev-vdW-DF2 made the structures and vibrations, from starts that learned potentials proposed, and r²SCAN+rVV10, optB88-vdW and RPBE are single points on those structures. optB88-vdW is close kin to rev-vdW-DF2, so their agreement shows little, and RPBE has no dispersion, so it binds large fragments too weakly. A star marks what is adsorbed. Each fragment is alone in its cell on a clean face, where a film that grows is crowded and rough. Energies are electronic, with no zero-point energy unless they say so. Against 15 barriers of small molecules on Ru, Rh, Ir and NiAl, derived from measurements (three are those of functionals that match molecular beams, one of them RPBE), the mean absolute error was 0.41 eV (46% of the mean size) in rev-vdW-DF2, 0.50 (55%) in r²SCAN+rVV10, 0.35 (39%) in optB88-vdW and 0.16 (18%) in RPBE. On average rev-vdW-DF2 put the 7 from the gas 0.56 eV (77%) too low, the 5 splittings on the surface 0.29 eV (31%) too low and the 3 recombinations 0.28 eV (22%) too high. In rev-vdW-DF2, 29 differences between them of over 0.2 eV (0.87 on average) were 58% off, and 86% had the right sign. So rev-vdW-DF2 missed our pass mark (0.2 eV and 25%, with differences under 50% off and 85% right in sign). RPBE met it. Trends between faces are barely tested. No measured case had a halogen, a precursor or a large ligand, or was on Mo or a silicide."], "members": [{"member": "Mo(110)", "rev-vdW-DF2": 1.26, "r²SCAN+rVV10": 1.35, "optB88-vdW": 1.32, "RPBE": 1.24}, {"member": "W(110)", "rev-vdW-DF2": 1.32, "r²SCAN+rVV10": 1.44, "optB88-vdW": 1.34, "RPBE": 1.33}], "agreement": {"margin": 0.05, "all methods but RPBE": {"on_each_member's_sign": {"agree": 2, "disagree": 0}, "on_each_pair's_order": {"agree": 0, "disagree": 0, "too_close_to_tell": 1}}, "all methods": {"on_each_member's_sign": {"agree": 2, "disagree": 0}, "on_each_pair's_order": {"agree": 0, "disagree": 0, "too_close_to_tell": 1}}, "r²SCAN+rVV10 against rev-vdW-DF2": {"on_each_member's_sign": {"agree": 2, "disagree": 0}, "on_each_pair's_order": {"agree": 1, "disagree": 0}, "mean_difference": 0.105, "mean_absolute_difference_as_percent_of_the_mean_size": 8.1, "mean_absolute_difference_in_changes_between_members_as_percent_of_their_mean_size": 50.0}, "optB88-vdW against rev-vdW-DF2": {"on_each_member's_sign": {"agree": 2, "disagree": 0}, "on_each_pair's_order": {"agree": 0, "disagree": 0, "too_close_to_tell": 1}, "mean_difference": 0.04, "mean_absolute_difference_as_percent_of_the_mean_size": 3.1, "mean_absolute_difference_in_changes_between_members_as_percent_of_their_mean_size": 66.7}, "RPBE against rev-vdW-DF2": {"on_each_member's_sign": {"agree": 2, "disagree": 0}, "on_each_pair's_order": {"agree": 1, "disagree": 0}, "mean_difference": -0.005, "mean_absolute_difference_as_percent_of_the_mean_size": 1.2, "mean_absolute_difference_in_changes_between_members_as_percent_of_their_mean_size": 50.0}}}]}